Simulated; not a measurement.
{"formula": "Sr6RhAu3", "space_group": "P2_1/c", "property": "relaxed structure and formation energy", "method": {"name": "r²SCAN", "program": "dft", "known_error": "On alloys and other crystals with few anions or none in our tests, it missed measured formation enthalpies by 0.05 eV per atom and volumes by 1.5% on average. Its competing phases and elements may have used any of our builds. Put on one zero, their energies agreed within 0.13 meV per atom in nine of ten, but about one magnetic run in fifty ended in another state."}, "notes": ["A learned potential took the relaxation's first steps, and DFT finished it. No distortion of lower symmetry was looked for, except any that an order of spins or orbitals brings, so the crystal may be unstable against one.", "The values with spin–orbit coupling rest on a further run, with no atom moved. All the others leave it out.", "The hull is built from a list of measured and predicted phases of these elements, in the same method. Most of those were relaxed by a learned potential and then loosely by DFT, which in a few left the potential's cell as it was.", "In our tests the cohesive energies of 22 transition metals missed by 0.4 eV per atom on average, and a compound carries its elements' errors in proportion.", "The states at the Fermi level are averaged over about 0.1 eV.", "A label such as Sr1 counts that element's sites, in the structure's order.", "The formation energy is relative to fcc Sr (ferromagnetic in r²SCAN, unlike the real metal; the moments lower that metal by about 8 meV per Sr atom), fcc Rh and fcc Au.", "Our list of phases has no other structure of this formula, so none was compared."], "values": {"formation_energy_eV_per_atom": -0.536, "energy_above_hull_meV_per_atom": 38, "cohesive_energy_eV_per_atom": 3.18, "band_gap_eV": 0.0, "states_at_fermi_level_per_eV_per_atom": 0.46, "unenhanced_sommerfeld_coefficient_mJ_per_K2_per_mol_of_atoms": 1.09, "density_g_per_cm3": 5.9, "volume_Å3_per_atom": 34.34, "magnetic_order": "none", "formation_energy_with_spin_orbit_eV_per_atom": -0.529, "band_gap_with_spin_orbit_eV": 0.0, "states_at_fermi_level_with_spin_orbit_per_eV_per_atom": 0.48, "dimensions_of_bonding": 3, "is_polar": false, "nearest_neighbours_Å": {"Sr–Rh": 2.89, "Sr–Au": 3.07}, "neighbours": {"Sr1": "1 Rh at 2.93 Å and 3 Au (1 at 3.14, 1 at 3.19 and 1 at 3.25 Å)", "Sr2": "1 Rh at 2.96 Å, 4 Au (3 at 3.07 to 3.35 and 1 at 4.13 Å) and 8 Sr at 4.00 to 4.35 Å", "Sr3": "1 Rh at 2.89 Å and 4 Au at 3.11 to 3.78 Å", "Rh": "6 Sr (2 at 2.89, 2 at 2.93 and 2 at 2.96 Å) [octahedron]", "Au1": "6 Sr (2 at 3.07, 2 at 3.11 and 2 at 3.14 Å) [octahedron, angles 85 to 95°]", "Au2": "8 Sr at 3.19 to 4.13 Å"}, "lowest_mixture_of_other_formulas": [{"formula": "Sr3Au2", "space_group": "R-3", "share_of_atoms": 0.75, "formation_energy_eV_per_atom": -0.693, "structure_is_from": "the Materials Project"}, {"formula": "Sr5Rh2", "space_group": "C2/c", "share_of_atoms": 0.175, "formation_energy_eV_per_atom": -0.195, "structure_is_from": "Alexandria"}, {"formula": "SrRh2", "space_group": "Fd-3m", "share_of_atoms": 0.075, "formation_energy_eV_per_atom": -0.278, "structure_is_from": "the Materials Project"}], "energy_above_that_mixture_meV_per_atom": 38}, "structure": {"cell": {"a": 7.548, "b": 8.236, "c": 13.141, "beta": 122.78}, "sites": [["Sr", "4e", 0.0876, 0.0531, 0.2434], ["Sr", "4e", 0.2372, 0.6904, 0.0745], ["Sr", "4e", 0.382, 0.1713, 0.0645], ["Rh", "2a", 0, 0, 0], ["Au", "2d", 0.5, 0, 0.5], ["Au", "4e", 0.3072, 0.1091, 0.7588]], "relaxed_in": "r²SCAN", "before_relaxation": {"source": "a calculated one from the Alexandria database", "space_group": "P2_1/c", "cell": {"a": 7.578, "b": 8.306, "c": 13.21, "beta": 122.8}, "sites": [["Sr", "4e", 0.0871, 0.0522, 0.2437], ["Sr", "4e", 0.2339, 0.6899, 0.0734], ["Sr", "4e", 0.3838, 0.1707, 0.0644], ["Rh", "2a", 0, 0, 0], ["Au", "2d", 0.5, 0, 0.5], ["Au", "4e", 0.3068, 0.1103, 0.7572]]}}, "notes_on_the_results": {"notes": ["No lower state came from starting with parallel spins."]}, "run_times": {"relaxation_and_ground_state": ["The learned potential PET-MAD, first guess at the structure, which DFT may not use (20 atoms): 12 s on 4 vCPUs (AMD EPYC).", "r²SCAN single point, 5 runs (20 atoms): from 13 s (60 k-points, light settings) to 44 s (60 k-points, spin-polarised, light settings) on 16 vCPUs, summing to 2.1 min.", "r²SCAN relaxation (20 atoms, 60 k-points, 5 steps): 47 s on 16 vCPUs (Intel Xeon).", "r²SCAN single point with band energies (20 atoms, 72 k-points, bands at 119 k-points): 98 s on 16 vCPUs (Intel Xeon).", "r²SCAN single point with density of states (20 atoms, 36 k-points, 288-point k-mesh for the density of states): 35 s on 16 vCPUs (Intel Xeon).", "r²SCAN+SOC single point with density of states (20 atoms, 36 k-points, 288-point k-mesh for the density of states): 2.2 min on 16 vCPUs (Intel Xeon).", "Together these used 2.0 vCPU-hours."]}}